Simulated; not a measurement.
{"formula": "Rb2TlI3", "space_group": "C2/m", "property": "Bader charges", "method": {"name": "r²SCAN+rVV10, with Bader's analysis of the density", "program": "our DFT code", "known_error": "In our tests on over 100 crystals, our DFT code's and VASP's mean charges of an element differed by 0.01 e in the median, and by about 0.3 e at most, in perchlorates, where our DFT code's match a calculation with all the electrons."}, "notes": ["A Bader charge is not an oxidation state: in a salt it's usually smaller, and in an alloy it also counts how the atoms share the space.", "Our own script averages the atoms' charges, and gives any maximum of the density on a bond between two like atoms of a non-metal or metalloid to those atoms.", "The values leave out spin–orbit coupling.", "The remaining notes are on the crystal's structure and ground state.", "Without spin–orbit coupling, the gap in r²SCAN+rVV10 of a halide of Tl or Pb is typically about 10% too narrow.", "With spin–orbit coupling a gap in r²SCAN+rVV10 is usually too narrow, so it needn't be nearer the real one than the gap without."], "values": {"mean_charges_e": {"Rb": 0.82, "Tl": 0.61, "I": -0.75}, "mean_basin_volumes_Å3": {"Rb": 30.4, "Tl": 35.1, "I": 59.9}}, "structure": {"cell": {"a": 8.798, "b": 15.244, "c": 8.808, "beta": 109.47}, "sites": [["Rb", "2a", 0, 0, 0], ["Rb", "2d", 0, 0.5, 0.5], ["Rb", "4g", 0, 0.3351, 0], ["Tl", "4h", 0, 0.1673, 0.5], ["I", "4i", 0.2402, 0, 0.7412], ["I", "8j", 0.249, 0.1701, 0.2576]], "relaxed_in": "r²SCAN+rVV10", "starting_structure": "a calculated one from the Alexandria database"}, "ground_state": {"method": "r²SCAN+rVV10", "program": "our DFT code", "energy_above_hull_meV_per_atom": 12, "magnetic_order": "none"}, "run_times": {"this_property": ["Our DFT code, r²SCAN+rVV10 single point with Bader charges (12 atoms, 80 k-points): 27 s on 16 vCPUs (Intel Xeon)."]}}